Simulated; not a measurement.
{"formula": "NbNi14Sn", "space_group": "P4/mmm", "property": "relaxed structure and formation energy", "method": {"name": "r²SCAN", "program": "dft", "known_error": "On magnetic metals in our tests, it missed measured formation enthalpies by 0.08 eV per atom and volumes by 2% on average. Its competing phases and elements may have used any of our builds. Put on one zero, their energies agreed within 0.13 meV per atom in nine of ten, but about one magnetic run in fifty ended in another state."}, "notes": ["A learned potential took the relaxation's first steps, and DFT finished it. No distortion of lower symmetry was looked for, except any that an order of spins or orbitals brings, so the crystal may be unstable against one.", "The values with spin–orbit coupling rest on a further run, with no atom moved and the spins started along c. All the others leave it out.", "The hull is built from a list of measured and predicted phases of these elements, in the same method. Most of those were relaxed by a learned potential and then loosely by DFT, which in a few left the potential's cell as it was.", "In our tests the cohesive energies of 22 transition metals missed by 0.4 eV per atom on average, and a compound carries its elements' errors in proportion.", "The states at the Fermi level are averaged over about 0.1 eV.", "A label such as Ni1 counts that element's sites, in the structure's order.", "The formation energy is relative to bcc Nb, ferromagnetic fcc Ni and grey Sn.", "Our list of phases has no other structure of this formula, so none was compared.", "r²SCAN puts grey tin, the reference for Sn, about 0.1 eV per atom too far below white tin, the metal (against the real difference in Mehl et al., arXiv:2010.07168). So a metal's formation energy can be about 0.1 eV too high for each Sn atom, as our fit to measured intermetallics also finds, with a wide scatter. That changes its energy above the hull only where elemental Sn is a competing phase.", "r²SCAN can give a metal moments that are too large, or that the real one lacks, and can choose the wrong order."], "caution": "Some of these results are doubtful; see the notes after them.", "values": {"formation_energy_eV_per_atom": -0.052, "energy_above_hull_meV_per_atom": 53, "cohesive_energy_eV_per_atom": 4.73, "band_gap_eV": 0.0, "states_at_fermi_level_per_eV_per_atom": 0.87, "unenhanced_sommerfeld_coefficient_mJ_per_K2_per_mol_of_atoms": 2.04, "density_g_per_cm3": 9.37, "volume_Å3_per_atom": 11.44, "magnetic_order": "ferromagnetic", "kind_of_order_is_decided_in_this_method": false, "net_moment_μB_per_formula_unit": 6.24, "formation_energy_with_spin_orbit_eV_per_atom": -0.052, "band_gap_with_spin_orbit_eV": 0.0, "states_at_fermi_level_with_spin_orbit_per_eV_per_atom": 0.88, "dimensions_of_bonding": 3, "is_polar": false, "nearest_neighbours_Å": {"Ni–Ni": 2.44, "Nb–Ni": 2.54, "Ni–Sn": 2.54}, "neighbours": {"Nb": "12 Ni (4 at 2.54 and 8 at 2.58 Å) [cuboctahedron]", "Ni1, Ni2 and Ni3": "12 Ni at 2.44 to 2.54 Å [cuboctahedron]", "Ni4": "2 Nb at 2.54 Å, 2 Sn at 2.54 Å and 8 Ni at 2.59 Å [cuboctahedron]", "Ni5": "10 Ni at 2.44 to 2.59 Å, 1 Nb at 2.58 Å and 1 Sn at 2.60 Å [cuboctahedron]", "Sn": "12 Ni (4 at 2.54 and 8 at 2.60 Å) [cuboctahedron]"}, "shortest_distances_of_other_pairs_Å": {"Nb–Sn": 3.59}, "lowest_mixture_of_other_formulas": [{"formula": "Ni", "share_of_atoms": 0.5}, {"formula": "NbNi12Sn3", "space_group": "P4/mmm", "share_of_atoms": 0.333, "formation_energy_eV_per_atom": -0.173, "structure_is_from": "Alexandria"}, {"formula": "NbNi3", "space_group": "Pmmn", "share_of_atoms": 0.167, "formation_energy_eV_per_atom": -0.281, "structure_is_from": "the Materials Project"}], "energy_above_that_mixture_meV_per_atom": 53}, "structure": {"cell": {"a": 5.082, "c": 7.086}, "sites": [["Nb", "1a", 0, 0, 0], ["Ni", "1b", 0, 0, 0.5], ["Ni", "1d", 0.5, 0.5, 0.5], ["Ni", "2e", 0, 0.5, 0.5], ["Ni", "2f", 0, 0.5, 0], ["Ni", "8r", 0.2474, 0.2474, 0.2633], ["Sn", "1c", 0.5, 0.5, 0]], "relaxed_in": "r²SCAN", "before_relaxation": {"source": "a calculated one from the Alexandria database", "space_group": "P4/mmm", "cell": {"a": 5.145, "c": 7.135}, "sites": [["Nb", "1a", 0, 0, 0], ["Ni", "1b", 0, 0, 0.5], ["Ni", "1d", 0.5, 0.5, 0.5], ["Ni", "2e", 0, 0.5, 0.5], ["Ni", "2f", 0, 0.5, 0], ["Ni", "8r", 0.2472, 0.2472, 0.2624], ["Sn", "1c", 0.5, 0.5, 0]]}}, "notes_on_the_results": {"notes": ["The magnetic order is undecided, since the lowest states are too close to rank with confidence.", "In its magnetic order, a distortion shifts atoms by up to 0.01 Å, which is averaged out in the structure that is given."]}, "run_times": {"relaxation_and_ground_state": ["The learned potential PET-OMat, first guess at the structure, which DFT may not use (16 atoms): 9 s on 4 vCPUs (AMD EPYC).", "r²SCAN single point, 10 runs (16 atoms): from 20 s (256 k-points, light settings) to 66 s (256 k-points, spin-polarised, light settings) on 4 vCPUs (Intel Xeon), summing to 7.8 min.", "r²SCAN single point, 12 runs (spin-polarised): from 17 s (16 atoms, 256 k-points, light settings) to 2.1 min (32 atoms, 588 k-points) on 16 vCPUs, summing to 12 min.", "r²SCAN relaxation, 5 runs (spin-polarised): from 23 s (16 atoms, 200 k-points, 5 steps) to 6.3 min (32 atoms, 588 k-points, 4 steps) on 16 vCPUs (Intel Xeon), summing to 11 min.", "r²SCAN single point, 2 runs (16 atoms, 256 k-points, spin-polarised, light settings): 5.4 to 21 min each on 16 vCPUs (Intel Xeon).", "r²SCAN single point (16 atoms, 256 k-points, spin-polarised, light settings): 8.3 min on 32 vCPUs (Intel Xeon).", "r²SCAN single point with band energies (16 atoms, 1,176 k-points, bands at 220 k-points, spin-polarised): 84 s on 16 vCPUs (AMD EPYC).", "r²SCAN single point with density of states (16 atoms, 96 k-points, 768-point k-mesh for the density of states, spin-polarised): 46 s on 16 vCPUs (Intel Xeon).", "r²SCAN+SOC single point with density of states (16 atoms, 96 k-points, 768-point k-mesh for the density of states): 3.1 min on 16 vCPUs (Intel Xeon).", "Together these used 20 vCPU-hours."]}}